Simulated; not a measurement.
{"title": "Sb in place of N, by its depth in AlN(11-20)", "sort": "surface segregation", "process": "epitaxy on AlN from the vapour, or its doping, pretreatment or contamination", "equation": "Sb (deep) + N (shallow) → Sb (shallow) + N (deep)", "surface": "AlN(11-20): the unreconstructed a-plane. It is clean.", "series": [{"series": "surface segregation, as the dopant changes (its sublattice: anion sites; crystal: AlN; face: (11-20); cover: none)", "what_changes": "the dopant", "here": "Sb"}, {"series": "surface segregation, as the crystal changes (dopant: Sb; its sublattice: anion sites; face: (11-20); cover: none)", "what_changes": "the crystal", "here": "AlN"}, {"series": "surface segregation, as the face changes (dopant: Sb; its sublattice: anion sites; crystal: AlN; cover: none)", "what_changes": "the face", "here": "(11-20)"}], "method": {"slab": "The slab has 8 atomic layers, and was built at the bulk's r²SCAN+rVV10 lattice constants. Its lowest layer is held, as is the underside's ending of H. The top's reconstruction and cover were chosen, and weren't tested against others. The dopant was relaxed from the lattice's sites. No other form, such as an interstitial, was searched for. For this record DFT relaxed all but the 32 held atoms of the slab's 144 (Al₆₄SbN₆₃H₁₆), in a periodic cell of 10.75 by 9.95 Å at 90° (1.07 nm²) that is 25 Å high. Any DFT that went into making the slab beforehand, as for its lattice constants, was done in our DFT code, another plane-wave PAW code.", "dft": "Plane-wave PAW DFT in VASP 6.6.1, with a cutoff of 500 eV, a 2×2 mesh of k-points shifted from Γ by 0.5 and 0.5 of a step, Gaussian smearing of 0.02 eV and a dipole correction. The PAW datasets are VASP's Al, H_GW, N_GW_new and Sb_GW, whose projectors are applied in real space on slabs. Structures were converged on r²SCAN+rVV10's own forces, to 0.03 eV/Å unless a doubt says otherwise, by our optimiser, in which a learned potential only chooses the next point. Each energy is then a single point from a fresh start, with its total moment held at a whole number. Where a closed shell on a slab had orbitals that polarise easily, or a narrow gap, a start with opposed moments was tried too, and a triplet if that won, if the gap was narrow or, in r²SCAN+rVV10, if one atom had filled and empty levels close together. A molecule with a small gap was tried at other total moments. Other methods began from r²SCAN+rVV10's moments, and on a slab kept an open shell's total. The lowest state is given, and that search can miss a lower one. The values in HSE06-D3(BJ), rev-vdW-DF2 and RPBE are such single points on r²SCAN+rVV10's structures, and not those methods' own minima or saddles. RPBE has no dispersion term, so can put a state that dispersion binds, as it does a large adsorbed molecule, far too high. Short launches in RPBE start each run, seed its spins, and print the charges of r²SCAN+rVV10's orbitals, which they then hold still. Their energies and forces, of which VASP can warn, aren't used.", "search": "Each slab was relaxed by DFT from the built lattice, with no search for rebuilt forms, so a lower form may exist."}, "known_errors": ["This sort of step missed our check against measurements. Against 6 measured segregation enthalpies on Si(001) and Ge(001), r²SCAN+rVV10 was off by 0.29 eV on average (53% of their mean size), and too low in 4. On the same structures the error was 0.30 eV (53%) in HSE06-D3(BJ), 0.26 eV (47%) in rev-vdW-DF2, 0.28 eV (51%) in RPBE. Of 9 differences over 0.3 eV between those cases, r²SCAN+rVV10 had the right sign in 8, and was off by 0.39 eV (72%) on average. The references are all one laboratory's, from growth that may not have reached equilibrium, and no compound was checked. These checks, and any counts of repeated searches, are from calculations in our DFT code, another code. On our DFT code's structures for 81 cases, VASP's barriers and energies differed from that code's by a mean 0.016 eV in r²SCAN+rVV10 (1.4% of their mean size), by 0.009 eV or less in HSE06-D3(BJ) and RPBE (under 1%), and by 0.031 eV in rev-vdW-DF2 (3%). In the 38 quickest of 64 cases that were repeated whole, r²SCAN+rVV10's values differed by a median 0.013 eV (1%). But three of those searches ended with another path or site, and had values up to fourfold, or 1.5 eV, apart.", "In our DFT code, a finer k-mesh moved barriers and reaction energies by under 0.01 eV on average (under 1%), and by 0.17 eV at most.", "Segregation energies can depend more on the k-mesh than that average, where the dopant gives a carrier. A dopant can also give its carrier to the surface's own states, and its energy then needn't have levelled off by the deep reference's layer. Those tests were in our DFT code.", "Energies are electronic ones, extrapolated to no smearing, with no zero-point, thermal or entropy terms and no spin–orbit coupling. They hold for this slab and coverage, and the slab's size wasn't varied for this case."], "doubts": ["Some of these results are doubtful; see the notes after them."], "values": [{"quantity": "segregation energy to the top atomic layer", "definition": "The neutral slab's energy with the Sb atom there, less that with it in the fifth atomic layer, so it's negative where the shallower site is favoured. There is one Sb atom to 107 Å² of the face, so neither state is the dilute bulk's.", "eV": {"r²SCAN+rVV10": -7.61, "HSE06-D3(BJ)": -7.06, "rev-vdW-DF2": -7.26, "RPBE": -7.38}, "agreement": "The slab's 3 methods with dispersion agree on the sign, and span 0.55 eV, or 7% of r²SCAN+rVV10's value. RPBE, without dispersion, has the same sign as r²SCAN+rVV10."}, {"quantity": "segregation energy to the second atomic layer", "definition": "As for the value before, at this site.", "eV": {"r²SCAN+rVV10": -1.72, "HSE06-D3(BJ)": -1.49, "rev-vdW-DF2": -1.66, "RPBE": -1.7}, "agreement": "The slab's 3 methods with dispersion agree on the sign, and span 0.23 eV, or 13% of r²SCAN+rVV10's value. RPBE, without dispersion, has the same sign as r²SCAN+rVV10."}, {"quantity": "segregation energy to the third atomic layer", "definition": "As for the value before, at this site.", "eV": {"r²SCAN+rVV10": -0.68, "HSE06-D3(BJ)": -0.66, "rev-vdW-DF2": -0.63, "RPBE": -0.67}, "agreement": "The slab's 3 methods with dispersion agree on the sign, and span 0.05 eV, or 7% of r²SCAN+rVV10's value. RPBE, without dispersion, has the same sign as r²SCAN+rVV10."}, {"quantity": "segregation energy to the fourth atomic layer", "definition": "As for the value before, at this site.", "eV": {"r²SCAN+rVV10": -0.12, "HSE06-D3(BJ)": -0.12, "rev-vdW-DF2": -0.13, "RPBE": -0.11}, "agreement": "The slab's 3 methods with dispersion agree on the sign, and span 0.01 eV, or 8% of r²SCAN+rVV10's value. RPBE, without dispersion, has the same sign as r²SCAN+rVV10."}], "notes": ["HSE06-D3(BJ)'s exact exchange is on VASP's coarser grid (PRECFOCK = Fast). "], "states": {"about": "All of these are r²SCAN+rVV10's, unless a key names another method. An atom's number is its place in the cell, and a bonded neighbour is any atom within about 1.3 times the sum of the covalent radii, which at a saddle can be a mere contact. A slab's gap and edges are those of the whole thin slab at its k-points, surface states and underside included, so they aren't the material's own. Those points omit Γ, so they can overstate even the slab's gap, and serve only to compare states. The dipole is the whole cell's, and is positive where its positive end is on top. Bader's charges are from VASP's smooth valence density, in basins that critic2 found, and in tests lay up to 0.23 e from those of our DFT code (about 6% of Si's, and 10% of H's). ", "each": [{"state": "Sb in the top atomic layer", "formula": "Al₆₄SbN₆₃H₁₆", "forms_relaxed_by_dft": 1, "bonded_neighbours_Å": {"Sb7": "Al5 2.58, Al10 2.61, Al25 2.83"}, "bader_charges_e": {"Sb7": -1.75}, "gap_eV": {"r²SCAN+rVV10": 3.17, "HSE06-D3(BJ)": 3.65}, "band_edges_from_the_vacuum_eV": {"r²SCAN+rVV10": {"highest_filled": -5.72, "lowest_empty": -2.56}, "HSE06-D3(BJ)": {"highest_filled": -5.97, "lowest_empty": -2.31}}, "dipole_e_Å": 0.59, "positions_Å": "Al5 4.57 2.29 18.14; Sb7 4.04 4.50 19.36; Al10 6.27 5.13 18.14; Al25 3.52 5.02 16.64"}, {"state": "Sb in the second atomic layer", "formula": "Al₆₄SbN₆₃H₁₆", "forms_relaxed_by_dft": 1, "bonded_neighbours_Å": {"Sb24": "Al10 2.40, Al26 2.42, Al22 2.49, Al42 2.57, Al5 3.07, Al30 3.16"}, "bader_charges_e": {"Sb24": -1.99}, "gap_eV": {"r²SCAN+rVV10": 2.2, "HSE06-D3(BJ)": 2.76}, "band_edges_from_the_vacuum_eV": {"r²SCAN+rVV10": {"highest_filled": -4.75, "lowest_empty": -2.55}, "HSE06-D3(BJ)": {"highest_filled": -5.04, "lowest_empty": -2.28}}, "dipole_e_Å": 0.78, "positions_Å": "Al5 4.69 2.63 18.04; Al10 5.61 5.49 18.66; Al22 7.14 1.84 16.80; Sb24 7.14 4.29 17.24; Al26 9.36 5.10 16.74; Al30 7.14 7.41 16.75; Al42 6.20 5.08 14.99"}, {"state": "Sb in the third atomic layer", "formula": "Al₆₄SbN₆₃H₁₆", "forms_relaxed_by_dft": 1, "bonded_neighbours_Å": {"Sb39": "Al57 2.38, Al42 2.39, Al25 2.43, Al37 2.45, Al45 3.04, Al10 3.30, Al5 3.30"}, "bader_charges_e": {"Sb39": -2.09}, "gap_eV": {"r²SCAN+rVV10": 2.61, "HSE06-D3(BJ)": 3.15}, "band_edges_from_the_vacuum_eV": {"r²SCAN+rVV10": {"highest_filled": -4.85, "lowest_empty": -2.24}, "HSE06-D3(BJ)": {"highest_filled": -5.13, "lowest_empty": -1.98}}, "dipole_e_Å": 0.66, "positions_Å": "Al5 4.62 2.60 18.04; Al10 6.08 5.01 17.98; Al25 3.35 5.14 17.27; Al37 4.49 1.88 15.11; Sb39 4.40 4.33 15.23; Al42 6.64 5.14 15.07; Al45 4.48 7.37 15.13; Al57 3.41 5.13 13.23"}, {"state": "Sb in the fourth atomic layer", "formula": "Al₆₄SbN₆₃H₁₆", "forms_relaxed_by_dft": 1, "bonded_neighbours_Å": {"Sb56": "Al42 2.37, Al58 2.37, Al74 2.37, Al54 2.43, Al62 3.10"}, "bader_charges_e": {"Sb56": -2.07}, "gap_eV": {"r²SCAN+rVV10": 2.65, "HSE06-D3(BJ)": 3.17}, "band_edges_from_the_vacuum_eV": {"r²SCAN+rVV10": {"highest_filled": -4.71, "lowest_empty": -2.07}, "HSE06-D3(BJ)": {"highest_filled": -5.0, "lowest_empty": -1.82}}, "dipole_e_Å": 0.77, "positions_Å": "Al42 6.07 5.16 15.51; Al54 7.18 1.86 13.57; Sb56 7.15 4.28 13.60; Al58 9.36 5.14 13.57; Al62 7.17 7.38 13.57; Al74 6.09 5.14 11.66"}, {"state": "Sb in the fifth atomic layer", "formula": "Al₆₄SbN₆₃H₁₆", "forms_relaxed_by_dft": 1, "bonded_neighbours_Å": {"Sb71": "Al89 2.36, Al57 2.37, Al74 2.37, Al69 2.42, Al77 3.10"}, "bader_charges_e": {"Sb71": -2.08}, "gap_eV": {"r²SCAN+rVV10": 2.7, "HSE06-D3(BJ)": 3.23}, "band_edges_from_the_vacuum_eV": {"r²SCAN+rVV10": {"highest_filled": -4.8, "lowest_empty": -2.1}, "HSE06-D3(BJ)": {"highest_filled": -5.06, "lowest_empty": -1.84}}, "dipole_e_Å": 0.75, "positions_Å": "Al57 3.39 5.15 13.98; Al69 4.49 1.86 12.01; Sb71 4.48 4.28 12.07; Al74 6.68 5.14 12.00; Al77 4.49 7.38 12.01; Al89 3.40 5.14 10.15"}]}, "notes_on_the_results": {"doubts": ["As DFT relaxed the state “Sb in the second atomic layer”, Al5–Sb24 formed.", "The slab is bonded otherwise in the state “Sb in the second atomic layer” than in “Sb in the fifth atomic layer” (Al5–Sb24 formed), so the energy between them includes that rebuilding."]}, "run_times": ["r²SCAN+rVV10 relaxation in VASP, with the learned potential PET-MAD choosing the steps, 5 runs (144 atoms): 888 to 1,516 s each on 32 vCPUs (AMD EPYC, Intel Xeon).", "r²SCAN+rVV10 single point in VASP, after a rough start in RPBE, 5 runs (144 atoms): 224 to 924 s each on 32 vCPUs (AMD EPYC, Intel Xeon).", "rev-vdW-DF2 single point in VASP, after a rough start in RPBE, 5 runs (144 atoms): 315 to 1,080 s each on 16 vCPUs (AMD EPYC, Intel Xeon).", "RPBE single point in VASP, after a rough start in RPBE, 5 runs (144 atoms): 322 to 835 s each on 16 vCPUs (AMD EPYC).", "HSE06-D3(BJ) single point in VASP, after a rough start in RPBE, 5 runs (144 atoms): 1,896 to 11,856 s each on 32 vCPUs (AMD EPYC, Intel Xeon)."]}